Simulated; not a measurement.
{"formula": "Ag2Ga2TeS3", "space_group": "C2", "property": "point defect", "of": {"defect": "S on Te's site"}, "method": {"name": "r²SCAN supercell at one k-point, searched from several starting structures in PBEsol, corrected for its size, and set against HSE06's band edges", "program": "VASP 6.6.1, with our DFT code for the band edges and the permittivity, and pydefect 0.10.1 for the correction"}, "notes": ["Charges from +2 to −2 were calculated, in a supercell of 48 atoms whose images lie 10.7 Å apart. There, at one mean-value k-point, away from Γ, VASP relaxed 15 defect structures with PBEsol, and then, with r²SCAN, the best at each charge that the defect held. A relaxation stops, often at its first step in the second functional, once it is predicted to gain under 4 meV more in the first or 8 meV in the second, and that gain is counted. One that runs out of steps may have up to 50 meV left. The size correction (after Kumagai and Oba) uses a static permittivity of 9.7 to 10.4 by axis.", "The band edges are HSE06's, by our DFT code, 1.9 eV apart. Aligned by the mean electrostatic potential, HSE06's valence-band top lies 0.41 eV below r²SCAN's, and its conduction-band bottom 0.19 eV above r²SCAN's, whose gap is 1.31 eV with the supercell's settings. These values leave out spin–orbit coupling, which narrows the ground state's gap by 0.02 eV. Unless it is said below, a deep level stays put while those edges move, so its depth changes by that edge's shift.", "An electron that might trap itself beside it wasn't sought. Only the nearest neighbours are listed, so longer bonds may be left out.", "The remaining notes are on the crystal's structure and ground state.", "r²SCAN puts Cu's and Ag's filled d levels too high, so such a compound's gap is typically 0.6 to 1.1 eV too narrow, and can close."], "caution": "Some of these results are doubtful; see the notes after them.", "values": {"stable_charges": null, "transition_levels": null, "formation_energy_with_fermi_level_at_valence_band_top_eV": null, "formation_energy_with_fermi_level_in_mid_gap_eV": null}, "structure": {"cell": {"a": 12.124, "b": 5.797, "c": 6.044, "beta": 117.53}, "sites": [["Ag", "4c", 0.143, 0, 0.8735], ["Ga", "4c", 0.1292, 0.4557, 0.3928], ["Te", "2a", 0, 0.703, 0], ["S", "2b", 0, 0.2462, 0.5], ["S", "4c", 0.2492, 0.7123, 0.7033]], "relaxed_in": "r²SCAN", "starting_structure": "a calculated one, made by putting other elements into a structure from the Materials Project or the Crystallography Open Database and relaxing it with the learned potential PET-OMat"}, "ground_state": {"method": "r²SCAN", "program": "our DFT code", "energy_above_hull_meV_per_atom": 25, "magnetic_order": "none"}, "notes_on_the_results": {"notes": ["The defect's levels aren't settled, since at a charge of +2 the whole cell rearranged. Started from the same rearrangement, the perfect supercell gains nothing that matters in PBEsol, so the rearrangement is the defect's own, and reaches too far for this cell.", "The study goes on without counting those runs of the defect, so none of the numbers below is settled. That leaves no calculated state at a charge of +2, though one there may be stable. It may lie far lower, so any formation energy below may be far too high, and any charge beyond those that were calculated is a guess. The states that are counted give no level in the gap.", "At a charge of 0, it has 2 Ga at 2.33 Å and 2 Ag at 2.59 Å, where Te had 2 Ga at 2.59 Å and 2 Ag at 2.79 Å.", "Formation energy, not settled: −0.04 eV with the Fermi level in mid-gap (−0.04 eV at the valence-band top and −0.04 eV at the conduction-band bottom), under the conditions of growth that favour the defect most, with chemical potentials, counted from the elements at 0 K, of −0.59 eV for S and 0.00 eV for Te, in equilibrium with solid AgGaS₂ from the Materials Project and solid AgGaTe₂ from the Materials Project. Where the energy is below zero, the defect would form until it had moved the Fermi level. These energies put the crystal 25 meV per atom above its competing phases of other formulas, which is within the functional's error, so it is taken as level with them, which narrows the chemical potentials' range or fixes them.", "At a charge of +2 at least one starting structure didn't settle, or rearranged the whole cell, and is left out.", "These further numbers aren't settled. A state at a charge of +2 isn't counted, since the whole cell rearranged. If it is counted, then by r²SCAN's own states, at +2, 0 and −2, the uncounted state at a charge of +2 misses being stable by 1.23 eV."], "on_the_method": {"known_error": "This sort of defect wasn't checked systematically, but donors' levels deeper than 0.1 eV were 0.4 eV from measured ones on average, and anion vacancies' 0.6 eV; formation energies were 0.5 eV off for Schottky and Frenkel pairs, nearly all in halides, and a like calculation of neutral oxygen vacancies was 0.8 eV off."}}, "run_times": {"this_property": ["Our DFT code, r²SCAN single point (8 atoms, 60 k-points): 7 s on 4 vCPUs (Intel Xeon).", "Our DFT code, HSE06 single point with band energies (8 atoms, 75 k-points, bands at 3 k-points): 1.9 min on 16 vCPUs (Intel Xeon).", "Our DFT code, r²SCAN single point with band energies (8 atoms, 5×5×5 k-mesh, bands at 4 k-points): 16 s on 4 vCPUs (Intel Xeon).", "Our DFT code, r²SCAN DFPT Γ-point phonons, permittivity and Born charges with their ground state (8 atoms, 120 k-points, 8×8×8 k-mesh for the density and further k-points of its own for the field's response): 99 s on 16 vCPUs (AMD EPYC).", "pydefect, finite-size charge corrections, 15 runs: 2 to 4 s each on 4 vCPUs (AMD EPYC), summing to 42 s.", "Its runs, timed or not, include those on the perfect crystal, and any on an element, but not those behind its hull of competing phases."]}}